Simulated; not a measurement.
{"formula": "CsFe2Cl8", "space_group": "C2/m", "property": "magnetic ground state among collinear orders", "method": {"name": "r²SCAN+U+rVV10 (U = 2.5 eV on Fe)", "program": "dft", "known_error": "On oxides and halides with a U in our tests, it told rightly whether a magnet has a net moment or is an antiferromagnet in 158 of 184, missed measured ordered moments by 0.3 μB on average, and gave an order to 10 of 11 that really have none. Its competing phases and elements may have used any of our builds. Put on one zero, their energies agreed within 0.13 meV per atom in nine of ten, but about one magnetic run in fifty ended in another state."}, "notes": ["The moments are spins alone, and a site's is that within a sphere whose radius is about 0.4 of its atom's shortest bond.", "A label such as Cl1 counts that element's sites, in the structure's order."], "caution": "Some of these results are doubtful; see the notes after them.", "structure": {"cell": {"a": 13.049, "b": 6.305, "c": 8.78, "beta": 111.84}, "sites": [["Cs", "2a", 0, 0, 0], ["Fe", "4i", 0.2133, 0, 0.6834], ["Cl", "4i", 0.1659, 0, 0.4183], ["Cl", "4i", 0.3924, 0, 0.8136], ["Cl", "8j", 0.1392, 0.2644, 0.7703]], "relaxed_in": "r²SCAN+U+rVV10 (U = 2.5 eV on Fe)", "starting_structure": "a calculated one from the Alexandria database"}, "values": {"magnetic_order": "antiferromagnetic", "kind_of_order_is_decided_in_this_method": true, "net_moment_μB_per_formula_unit": 0.0, "site_moments_μB": {"Fe": [3.81, -3.81], "Cl1": [0.14, -0.14], "Cl2": [0.14, -0.14]}, "list_of_orders": [{"order": "the ground state's order (spins opposed in all of the Fe–Fe pairs at 4.85 Å, none at 5.29 Å and none at 6.15 Å)", "energy_meV_per_magnetic_atom": -6.2}, {"order": "spins opposed in none of the Fe–Fe pairs at 4.85 Å, all at 5.29 Å and none at 6.15 Å", "energy_meV_per_magnetic_atom": -4.8}, {"order": "spins opposed in all of the Fe–Fe pairs at 4.85 Å, all at 5.29 Å and all at 6.15 Å", "energy_meV_per_magnetic_atom": -4.5}, {"order": "spins opposed in all of the Fe–Fe pairs at 4.85 Å, none at 5.29 Å and all at 6.15 Å", "energy_meV_per_magnetic_atom": -4.3}, {"order": "parallel spins", "energy_meV_per_magnetic_atom": 0}]}, "ground_state": {"method": "r²SCAN+U+rVV10", "program": "dft", "energy_above_hull_meV_per_atom": 104}, "notes_on_the_results": {"notes": ["By their coarse meshes of k-points, the list's energies can be several meV off.", "Spins are opposed in all of the Fe–Fe pairs at 4.85 Å and in none at 5.29 Å.", "This is the lowest state found from 19 collinear starts. The list's distances and energies, per Fe, are from rougher runs with fewer k-points, on the structure relaxed from parallel spins. With the full k-points, and relaxed only where that promised a gain, this state lies 4.8 meV per Fe below parallel spins. Relaxing this order promised next to no gain, so its structure is the one to which the parallel start relaxed. The list leaves out further states, from −3.1 up.", "The electrons with a U may settle in several states, and this is the lowest that a search found in this cell.", "The ground state's Fermi level lies about 0.5 eV below a gap of about 2.0 eV, with 2 holes between them for every 22 atoms.", "The crystal comes out as a metal with its U, which suits insulators: a U favours moments, and an order of charges or orbitals that would open a gap can be missed."]}}